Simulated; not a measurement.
{"formula": "BaLa2NiO5", "space_group": "Immm", "property": "lattice thermal conductivity", "of": {"temperature_K": 300}, "method": {"name": "harmonic phonons by finite displacements in r²SCAN+U", "program": "Our DFT code for the forces and phonopy 4.13 for the interpolation, with our own scripts for the force constants and sums", "known_error": "In our tests of r²SCAN, 11 of 136 crystals with a measured structure had an imaginary mode, and in 7 crystals whose lowest mode was at 20i to 73i cm⁻¹, VASP's lay within 9 cm⁻¹ of it."}, "notes": ["Its magnetic state has less symmetry than its space group, as has any distortion that comes with it, which can split modes, and where it makes two kinds of one named point, the softer is listed.", "Wavevectors q are in the reciprocal axes of the conventional cell.", "The remaining notes are on the crystal's structure and ground state.", "In our tests on oxides of divalent Mn or Ni, the gap in r²SCAN with a U was mostly too narrow, by up to 1.8 eV.", "r²SCAN+U can choose the wrong magnetic order, or give one to a crystal that really has none."], "caution": "Some of these results are doubtful; see the notes after them.", "structure": {"cell": {"a": 3.888, "b": 6.038, "c": 11.851}, "sites": [["Ba", "2a", 0, 0, 0], ["La", "4j", 0.5, 0, 0.2979], ["Ni", "2c", 0.5, 0.5, 0], ["O", "2d", 0.5, 0, 0.5], ["O", "8l", 0, 0.2422, 0.3584]], "relaxed_in": "r²SCAN+U (U = 2.4 eV on Ni)", "starting_structure": "a calculated one from the Open Quantum Materials Database"}, "values": {"conductivity_W_per_m_K": null}, "ground_state": {"method": "r²SCAN+U", "program": "our DFT code", "energy_above_hull_meV_per_atom": 0, "magnetic_order": "antiferromagnetic"}, "notes_on_the_results": {"notes": ["No conductivity was calculated, since the Boltzmann equation needs every phonon to be real.", "There are imaginary modes at 4 of the 6 wavevectors that were calculated. The lowest calculated mode is 37i cm⁻¹ at q = (1/2, 0, 1/2). It has 84% of its kinetic energy on O and 16% on Ba. O moves furthest. So the crystal would distort at 0 K, unless zero-point motion prevents it. Heat can make such a structure stable, which harmonic phonons can't show."]}, "run_times": {"this_property": ["Our DFT code, r²SCAN+U single point, 80 runs (spin-polarised): from 12 s (18 atoms, 64 k-points) to 38 s (36 atoms, 32 k-points) on 16 vCPUs (AMD EPYC), summing to 31 min.", "Our DFT code, PBEsol+U single point (18 atoms, 32 k-points, spin-polarised): 16 s on 4 vCPUs (AMD EPYC).", "Our DFT code, PBEsol+U single point (18 atoms, 160 k-points, spin-polarised): 16 s on 16 vCPUs (AMD EPYC).", "Our DFT code, PBEsol+U relaxation (18 atoms, 32 k-points, spin-polarised, 6 steps): 13 s on 16 vCPUs (AMD EPYC).", "Our DFT code, PBEsol+U single point with band energies, 3 runs (18 atoms, 160 k-points, spin-polarised): from 16 s (bands at 10 k-points) to 24 s (bands at 69 k-points) on 16 vCPUs (AMD EPYC), summing to 58 s.", "Our DFT code, PBEsol+U DFPT permittivity and Born charges with their ground state (18 atoms, 63 k-points, further k-points of its own for the field's response, spin-polarised): 40 s on 16 vCPUs (AMD EPYC).", "phonopy, phonon spectrum and thermal properties from given force constants (9 atoms): 3 s on 4 vCPUs (Intel Xeon).", "phonopy, phonon density of states from given force constants (9 atoms): 2 s on 4 vCPUs (Intel Xeon).", "Together these used 8.8 vCPU-hours."]}}